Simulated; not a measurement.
{"formula": "MnVO4", "space_group": "C2/m", "property": "Bader charges", "method": {"name": "r²SCAN+U (U = 1.7 eV on Mn and 1 eV on V), with Bader's analysis of the density", "program": "our DFT code", "known_error": "In our tests on over 100 crystals, our DFT code's and VASP's mean charges of an element differed by 0.01 e in the median, and by about 0.3 e at most, in perchlorates, where our DFT code's match a calculation with all the electrons."}, "notes": ["Sites are numbered by element in the order of the structure's list, and are given only where an element's atoms differ by 0.05 e or more.", "A Bader charge is not an oxidation state: in a salt it's usually smaller, and in an alloy it also counts how the atoms share the space.", "Our own script averages the atoms' charges, and gives any maximum of the density on a bond between two like atoms of a non-metal or metalloid to those atoms.", "The remaining notes are on the crystal's structure and ground state.", "In our tests on oxides, the gap in r²SCAN with a U missed measured ones by 0.5 eV on average, and was about as often too wide as too narrow.", "r²SCAN+U can choose the wrong magnetic order, or give one to a crystal that really has none."], "caution": "The crystal's structure or ground state is in some doubt; see the notes after the results.", "structure": {"cell": {"a": 11.567, "b": 3.694, "c": 6.96, "beta": 106.25}, "sites": [["Mn", "4i", 0.2046, 0, 0.3011], ["V", "4i", 0.1021, 0, 0.7422], ["O", "4i", 0.0507, 0, 0.3485], ["O", "4i", 0.1324, 0, 0.9835], ["O", "4i", 0.2596, 0, 0.6657], ["O", "4i", 0.3696, 0, 0.3002]], "relaxed_in": "r²SCAN+U (U = 1.7 eV on Mn and 1 eV on V)", "starting_structure": "a calculated one from the Alexandria database"}, "values": {"mean_charges_e": {"Mn": 1.89, "V": 2.34, "O": -1.06}, "charges_of_unlike_sites_e": {"O1": -1.03, "O2": -0.89, "O3": -1.19, "O4": -1.11}, "mean_basin_volumes_Å3": {"Mn": 8.1, "V": 6.8, "O": 13.9}}, "ground_state": {"method": "r²SCAN+U", "program": "our DFT code", "energy_above_hull_meV_per_atom": 18, "magnetic_order": "antiferromagnetic"}, "notes_on_the_results": {"notes": ["The remaining notes are on the crystal's structure and ground state.", "Another structure of this formula, one from the Materials Project in space group Imma, lies 13 meV per atom below the crystal."]}, "run_times": {"this_property": ["Our DFT code, r²SCAN+U single point with Bader charges (24 atoms, 144 k-points, spin-polarised): 36 s on 16 vCPUs (Intel Xeon)."]}}